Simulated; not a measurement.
{"formula": "Cr3GaC", "space_group": "Cmcm", "property": "altermagnetism and spin splitting", "method": {"name": "r²SCAN", "program": "dft", "known_error": "Its classing of a given order agreed with a second analysis for all 137 antiferromagnets in our tests, so it is as sure as the calculated order and structure."}, "notes": ["In the calculated order, spins are parallel out to 2.70 Å, and opposed in all of the Cr1–Cr2 pairs at 2.76 Å and in none of the Cr1–Cr1 pairs at 2.85 Å. An element's sites are numbered as they come in the structure. The real crystal's pattern can be another.", "The remaining notes are on the crystal's structure and ground state.", "r²SCAN puts the magnetic metals Cr, Fe and Co too low in energy beside many of their compounds, so one that has been made can seem unstable, most of all where that element is among its competing phases.", "r²SCAN can give a metal moments that are too large, or that the real one lacks, and can choose the wrong order."], "values": {"is_altermagnet": false, "largest_spin_moment_within_a_sphere_μB": 2.16, "best_other_order_less_best_altermagnet_meV_per_magnetic_atom": -131}, "structure": {"cell": {"a": 2.848, "b": 10.175, "c": 8.175}, "sites": [["Cr", "4c", 0, 0.0213, 0.25], ["Cr", "8f", 0, 0.3698, 0.0305], ["Ga", "4c", 0, 0.7448, 0.25], ["C", "4a", 0, 0, 0]], "relaxed_in": "r²SCAN", "starting_structure": "a calculated one from the Alexandria database"}, "ground_state": {"method": "r²SCAN", "program": "dft", "energy_above_hull_meV_per_atom": 50, "magnetic_order": "antiferromagnetic"}, "notes_on_the_results": {"notes": ["It isn't an altermagnet, since a translation takes one spin's atoms to the other's, which makes the two spins' bands the same at every k-point. Of the orders that were searched, the best altermagnet lies 131 meV per Cr higher. That compares the best order of each sort on the structure and k-points of the search's rougher runs, and so leaves out what each gains by relaxing."]}}